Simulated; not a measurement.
{"formula": "SrCu2(BO3)2", "space_group": "I-42m", "property": "electric field gradients and quadrupole couplings", "method": {"name": "r²SCAN", "program": "dft", "known_error": "In our tests on 74 crystals, none a known magnet or with a U, 83 quadrupole couplings lay typically 10% from the measured ones, but small ones can be far off, and in four salts with nearly degenerate d orbitals Fe's Mössbauer splittings were mostly 1.6 to 3 times too large."}, "notes": ["The gradients are for atoms at rest. Vzz is the tensor's principal value of largest size. A coupling is the size of eQVzz/h, for the isotope's tabulated quadrupole moment Q (Stone, IAEA, INDC(NDS)-0833, 2021). A site's number counts its element's sites in the structure's order.", "The remaining notes are on the crystal's structure and ground state.", "A non-collinear magnetic order, of which none was calculated, may be lower.", "r²SCAN can choose the wrong magnetic order, or give one to a crystal that really has none."], "caution": "Some of these results are doubtful; see the notes after them.", "values": {"sites": {"Sr": {"Vzz_1e21_V_per_m2": -0.37, "asymmetry": 0.48, "isotope": "87Sr", "quadrupole_coupling_size_MHz": 2.7, "highest_NQR_line_MHz": 0.441}, "Cu": {"Vzz_1e21_V_per_m2": -5.96, "asymmetry": 0.27, "Vzz_axis": "at 89° to its shortest bond (to O)", "isotope": "63Cu", "quadrupole_coupling_size_MHz": 31.7, "highest_NQR_line_MHz": 16.0}, "B": {"Vzz_1e21_V_per_m2": 2.59, "asymmetry": 0.03, "isotope": "11B", "quadrupole_coupling_size_MHz": 2.54, "highest_NQR_line_MHz": 1.27}, "O1": {"Vzz_1e21_V_per_m2": 4.39, "asymmetry": 0.82, "isotope": "17O", "quadrupole_coupling_size_MHz": 2.72, "highest_NQR_line_MHz": 0.74}, "O2": {"Vzz_1e21_V_per_m2": -3.02, "asymmetry": 0.93, "isotope": "17O", "quadrupole_coupling_size_MHz": 1.87, "highest_NQR_line_MHz": 0.501}}}, "structure": {"cell": {"a": 8.994, "c": 6.689}, "sites": [["Sr", "4c", 0, 0.5, 0], ["Cu", "8i", 0.1149, 0.1149, 0.2203], ["B", "8i", 0.2042, 0.2042, 0.759], ["O", "8i", 0.0984, 0.0984, 0.7911], ["O", "16j", 0.1462, 0.3281, 0.244]], "relaxed_in": "r²SCAN", "starting_structure": "a measured one from the Crystallography Open Database"}, "ground_state": {"method": "r²SCAN", "program": "dft", "energy_above_hull_meV_per_atom": 35, "magnetic_order": "antiferromagnetic"}, "notes_on_the_results": {"notes": ["By Löwdin's projections, Cu's d orbitals hold 9.31 electrons, and dxy + dx²−y² − (dxz + dyz)/2 − dz² is −0.56, with z along the axis of Vzz. These counts move charge from anions to cations, so they compare only between sites with like neighbours, and to about 0.03 electron. A positive imbalance makes Vzz more positive, but uneven p orbitals, which aren't counted, often outweigh it.", "The gradients are those of the magnetic state, whose order, uneven filling of the orbitals or slight distortion can give a site a gradient or an asymmetry that the structure's symmetry forbids. Where it makes a site's atoms differ, the largest is given. Vzz runs from −0.37 to −0.35 at Sr. An NQR line leaves out the hyperfine field of that order, which would split it.", "Where the asymmetry is near 1, Vzz's sign and axis say little.", "The remaining notes are on the crystal's structure and ground state.", "Without a U, the gap in r²SCAN of a compound with moments on an open d shell can be several times too narrow."]}, "run_times": {"this_property": ["r²SCAN single point with electric field gradients (22 atoms, 192 k-points, spin-polarised): 54 s on 16 vCPUs (AMD EPYC).", "r²SCAN single point (22 atoms, 192 k-points, spin-polarised): 58 s on 16 vCPUs (AMD EPYC).", "Together these used 30 vCPU-minutes."]}}